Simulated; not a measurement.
{"formula": "Pd3In", "space_group": "Pm-3m", "property": "electron–phonon coupling and superconductivity", "method": {"name": "Harmonic phonons and their coupling to the electrons by linear response in r²SCAN, without spin–orbit coupling, and then the isotropic Eliashberg equations, with an assumed μ* of 0.13, the conventional value (arXiv:cond-mat/9604124), which we take at the phonons' root mean square energy", "program": "dft", "known_error": "In our tests on 39 superconductors it gave 0.3 to 5.5 times the measured transition temperature, and typically 1.3 times, on 20 its λ was typically 1.5 times the value inferred from experiment, and a few metals that hardly superconduct, or don't, got transitions of up to 12 K."}, "notes": ["The mesh of phonons stands for a supercell 12 Å wide. The electrons' smearing of 0.4 eV, with which the phonons were calculated, can hide a weak charge-density wave. For the sums over the Fermi surface, the phonons and their coupling were interpolated onto a much denser mesh.", "A transition temperature of zero means that none was found down to 0.1 K.", "The remaining notes are on the crystal's structure and ground state.", "A real form can lie above another if it is made at high pressure or temperature. DFT can also misrank two forms, as r²SCAN puts rutile above anatase, and hcp Co above bcc."], "caution": "Some of these results are doubtful; see the notes after them.", "values": {"electron_phonon_coupling_lambda": 0.25, "lambda_by_the_element_that_moves": {"Pd": 0.2, "In": 0.05}, "three_lowest_branches_share_of_lambda_percent": 56, "most_strongly_coupled_share_of_the_zone_that_gives_half_of_lambda_percent": 38, "superconducting_temperature_K": 0.0, "superconducting_temperature_at_other_mu_star_K": {"0.10": 0, "0.16": 0}, "superconducting_temperature_anisotropic_K": 0.0, "sommerfeld_coefficient_with_phonon_enhancement_mJ_per_K2_per_mol_of_formula_units": 8.8, "states_of_both_spins_at_fermi_level_per_eV_per_atom": 0.74, "plasma_energy_eV": 5.4, "root_mean_square_fermi_speed_1e6_m_per_s": 0.49, "coupling_weighted_logarithmic_mean_phonon_energy_meV": 10, "coupling_weighted_root_mean_square_phonon_energy_meV": 12, "lambda_times_mean_square_phonon_energy_meV2": 39, "phonon_energy_below_which_half_of_lambda_lies_meV": 11, "highest_phonon_energy_meV": 26}, "structure": {"cell": {"a": 3.999}, "sites": [["Pd", "3c", 0, 0.5, 0.5], ["In", "1a", 0, 0, 0]], "relaxed_in": "r²SCAN", "starting_structure": "a calculated one from the Materials Project"}, "ground_state": {"method": "r²SCAN", "program": "dft", "energy_above_hull_meV_per_atom": 30, "magnetic_order": "none"}, "notes_on_the_results": {"notes": ["With an eighth of the points on the mesh for the Fermi surface, λ comes out 1% higher. The full mesh's density of states is within 3% of the converged one. The phonons' own mesh wasn't refined. The phonons were calculated directly at none of the wavevectors that would double the primitive cell, so an instability there could be missed.", "The remaining notes are on the crystal's structure and ground state.", "The crystal lies 30 meV per atom above another structure of this formula, one from the Materials Project in space group I4/mmm."]}, "run_times": {"this_property": ["r²SCAN single point (4 atoms, 128 k-points): 4 s on 4 vCPUs (AMD EPYC).", "r²SCAN relaxation, 2 runs (4 atoms, 2 steps): 7 s (686 k-points) and 10 s (3,456 k-points) on 4 vCPUs (AMD EPYC).", "r²SCAN DFPT electron–phonon coupling with its ground state, Boltzmann resistivity and Eliashberg equations (4 atoms, 9×9×9 k-mesh, 3×3×3 q-mesh, 24×24×24 fine k- and q-mesh): 2.6 min on 16 vCPUs (AMD EPYC).", "Together these used 43 vCPU-minutes."]}}